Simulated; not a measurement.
{"formula": "MoS2", "space_group": "P6_3/mmc", "property": "point defect", "of": {"defect": "Te on S's site"}, "method": {"name": "DD-RSH-CAM supercell at one k-point, with the atoms relaxed from where r²SCAN+rVV10 left them after a search in PBEsol, and corrected for its size, with r²SCAN+rVV10's changes of energy in a larger supercell of 114 atoms", "program": "VASP 6.6.1, with our DFT code for the band gap and the permittivities, and pydefect 0.10.1 for the correction", "known_error": "This sort of defect wasn't checked systematically, but donors' levels deeper than 0.1 eV were 0.4 eV from measured ones on average, and anion vacancies' 0.2 eV; those tests had no larger supercell and no relaxation in the hybrid. This method failed a later check on impurities of many sorts, though it would have passed without the cases in Ge. It missed 6 of 24 measured levels, and we allowed at most a fifth. With each missed one put at a band edge, it was off by 19% of the gap on average, and a guess of mid-gap by 28%. That leaves out 82 more, which it hadn't settled or hadn't been run for. Of the 17 in hosts other than Ge it missed 3, and was off by 14%, against that guess's 25%."}, "notes": ["Charges from +2 to −2 were calculated, in a supercell of 54 atoms whose images lie 9.5 Å apart. There, at one mean-value k-point, away from Γ, VASP relaxed 15 defect structures with PBEsol, and then, with r²SCAN+rVV10, the best at each charge that the defect held. A relaxation stops, often at its first step in the second functional, once it is predicted to gain under 4 meV more in the first or 8 meV in the second, and that gain is counted. One that runs out of steps may have up to 50 meV left. The size correction (after Kumagai and Oba) uses a static permittivity of 5.8 to 14.8 by axis.", "An electron that might trap itself beside it wasn't sought. Only the nearest neighbours are listed, so longer bonds may be left out."], "caution": "The crystal's structure or ground state is in some doubt; see the notes after the results.", "structure": {"cell": {"a": 3.173, "c": 12.435}, "sites": [["Mo", "2c", "1/3", "2/3", 0.25], ["S", "4f", "1/3", "2/3", 0.6249]], "relaxed_in": "r²SCAN+rVV10", "starting_structure": "a measured one from the Crystallography Open Database"}, "values": {"host_band_gap_eV": 1.47, "stable_charges": [0], "transition_levels": []}, "ground_state": {"method": "r²SCAN+rVV10", "program": "our DFT code", "energy_above_hull_meV_per_atom": 0, "magnetic_order": "none"}, "notes_on_the_results": {"notes": ["VASP then relaxed the perfect cell and one of the defect's structures in DD-RSH-CAM, on the same lattice but without dispersion forces. The perfect cell's atoms moved by up to 0.02 Å, which gained 0.23 eV, and the defect's structures were given the same moves beforehand. The valence-band top is the perfect cell's highest level, moved by r²SCAN's step from its k-point to the true top. The gap of 1.47 eV is DD-RSH-CAM's by our DFT code on r²SCAN's structure, less the 0.01 eV by which relaxing narrowed it at the cell's k-point. DD-RSH-CAM's share of exact exchange falls from 100% at short range to 8% at long range, which is the inverse of the crystal's electronic permittivity, and is half way between at 0.3 Å. Where a band edge is made of d levels whose shell isn't full, DD-RSH-CAM's gap can be far too wide: by 1 to 3 eV in the monoxides from MnO to NiO (Liu et al., 2020, J. Phys.: Condens. Matter 32, 015502). In our tests it is 0.7 eV too wide in TiO₂, whose shell is empty, and in LiCoO₂, whose cobalt has no moment, it is 6.5 eV where HSE06 gives 4.2.", "With r²SCAN+rVV10, VASP also relaxed the states that are stable or nearly so in a larger supercell, of 114 atoms whose images lie 13.8 Å apart, and corrected them likewise. That changed their energies by 0.00 eV at 0. DD-RSH-CAM wasn't run in that cell, and its energies at those charges are given the same changes.", "The defect is neutral at every Fermi level, with no level found in the gap. No positive state was found to be stable in the gap. No negative state was found to be stable in the gap.", "Counting from the valence-band top, the study from r²SCAN+rVV10's energies, in HSE06's gap of 1.5 eV, has no level in the gap.", "At a charge of 0, it has 3 Mo at 2.68 Å and 6 S at 3.22 Å, where S had 3 Mo at 2.39 Å and 6 S at 3.17 Å, and lies 0.3 Å off the site.", "The defect's own relaxation in DD-RSH-CAM gained 0.00 eV at 0.", "The functionals r²SCAN+rVV10, HSE06 and DD-RSH-CAM agree that this defect stays neutral, with no donor or acceptor level. These results aren't independent: each hybrid starts from r²SCAN+rVV10's structures and spins and tries no other charge, and r²SCAN+rVV10 takes HSE06's band edges.", "The remaining notes are on the crystal's structure and ground state.", "At its size, the gap in r²SCAN+rVV10 is typically 20 to 40% too narrow, by our tests, and can be under half the real one."]}, "run_times": {"this_property": ["Our DFT code, r²SCAN DFPT permittivity and Born charges with their ground state (6 atoms, 243 k-points, further k-points of its own for the field's response): 32 s on 4 vCPUs (Intel Xeon).", "Our DFT code, RPA@r²SCAN dielectric matrix at one q-point with its ground state (6 atoms, 9 k-points, 973 empty bands, 150 eV screening cutoff): 5 s on 16 vCPUs (AMD EPYC).", "Our DFT code, DD-RSH-CAM single point (6 atoms, 243 k-points): 16 s on 16 vCPUs (AMD EPYC).", "Our DFT code, DD-RSH-CAM's screened stand-in single point with band energies (6 atoms, 243 k-points, bands at 4 k-points): 43 s on 16 vCPUs (AMD EPYC).", "Our DFT code, r²SCAN single point, 2 runs (6 atoms): 4 s (98 k-points) and 9 s (432 k-points) on 4 vCPUs (Intel Xeon).", "Our DFT code, r²SCAN single point with band energies, 4 runs (6 atoms): from 7 s (98 k-points, bands at 8 k-points) to 11 s (98 k-points, bands at 79 k-points) on 4 vCPUs (Intel Xeon), summing to 34 s.", "Our DFT code, HSE06 single point with band energies (6 atoms, 243 k-points, bands at 4 k-points): 47 s on 16 vCPUs (Intel Xeon).", "Our DFT code, r²SCAN DFPT Γ-point phonons, permittivity and Born charges with their ground state (6 atoms, 243 k-points, further k-points of its own for the field's response): 12 s on 16 vCPUs (Intel Xeon).", "pydefect, finite-size charge corrections, 13 runs: 2 to 3 s each on 4 vCPUs (AMD EPYC), summing to 36 s.", "Its runs, timed or not, include those on the perfect crystal, and the semilocal search for the defect's structures."]}}